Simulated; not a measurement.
{"material": "HfMo2", "space_group": "P6_3/mmc (194)", "method": "Plane-wave PAW DFT in our DFT code, on a perfect, fully ordered crystal, which may really be disordered, or stable only at another pressure or temperature. The main method, r²SCAN, relaxed it at 0 K within its space group, and searched its primitive cell for a lower electronic or magnetic state. Its Fermi surface is in r²SCAN, PBEsol, LAK (the meta-GGA of Lebeda, Aschebrock and Kümmel), HSE06 and r²SCAN with spin–orbit coupling, all from that structure and any moments, with no further search. Spin–orbit coupling is left out unless it's named. The interpolated bands were cut into sheets at a row of energies, for a thermal mean at 295 K, and Chambers's formula was summed over the electrons' semiclassical orbits on them, without magnetic breakdown. Except in any section on phonons, the scattering isn't calculated. Every state is assumed to have either the same mean free path λ or the same relaxation time, whose size then cancels from the weak-field Hall coefficient. In r²SCAN, PBEsol, LAK, HSE06 and r²SCAN with spin–orbit coupling the sheets are the program's coarser ones, since the run with the usual ones failed. The Hall tensors for assumed scattering in r²SCAN, PBEsol, LAK, HSE06 and r²SCAN with spin–orbit coupling, at 295 K, and any bands' parts of them, come instead from further runs, in which our own code summed the weak-field limit of Chambers's formula over the sheets' triangles, with no orbits. Those sheets were cut at the usual accuracy, though in PBEsol, HSE06 and r²SCAN with spin–orbit coupling without the program's optional refinement.", "definitions": "The Hall tensor R is that of E = (R B) × J, and is negative for electrons. Its mean is a third of its trace. The Hall density is 1/|eR|, from that mean, and counts the carriers only for a single round pocket. ρλ is the resistivity times an equal path, and its mean is that of the mean conductivity. The Hall mobility is the size of the mean R over the mean resistivity, so in an anisotropic metal it mixes directions. It's left out where the anisotropy is extreme, or puts it above the mobility for every choice of axes. The ballistic conductance is per area of the named plane. x lies along a, y in the plane of a and b, and z at right angles to both.", "tests": "Our tests, as shares of a Hall tensor's largest component (or of 0.5e-10 m³/C, if that is more), for assumed scattering: in the main method, finer meshes and sheets moved about 4,000 metals' tensors at 0 K by a median 0.3%, about one in 100 by over 10%, and the worst by 56%. Our own sum over the triangles stands in for the orbits where the usual sheets failed, where ρλ differs over tenfold between directions, or where the tensors at 0 and 295 K lie very far apart. In PBEsol, VASP with BoltzTraP2 repeated 131 cells of up to 8 atoms within a median 2.5% for equal paths and 5% for equal times, though a tenth were over about 20% off, and the worst 73%. The finer settings moved the mean transverse magnetoresistance at 100 T nm by a median 0.3% of itself and up to 20%, where it's over 0.001%. HSE06's k-mesh is twice as coarse as the others', and neither it nor the phonons' meshes were tested.", "lab_check": "Our Hall coefficients missed their lab check, which was fixed beforehand for equal paths. In 15 nonmagnetic compounds at room temperature, two of them silicides and none an aluminide, the main method's differed from the measured ones by a median 59%, with one sign wrong, and 5 of 14 elements' signs were wrong too. For equal times the compounds' differed by 57%, with no sign wrong. With the phonons' own scattering they differed by 39%, with no sign wrong, in the 14 that gave a value. Most of the measurements are of films or were read off figures, and three doubtful ones were left out. Other studies of three of our worst misses, which we looked for only afterwards, differ from those used by up to tenfold and lie nearer to ours, so these figures may overstate our errors up to twofold.", "doubts": ["Some of these results are doubtful; see the notes after them."], "with_the_phonons'_scattering": "Its phonons weren't calculated, so its stability is unchecked too.", "Hall_coefficient_at_295_K_for_assumed_scattering_1e-10_m3_C": {"r²SCAN": {"equal_mean_free_paths": {"field along a": -1.75, "field along c": 5.56, "mean": 0.691}, "equal_relaxation_times": {"field along a": -0.614, "field along c": 5.3, "mean": 1.36}}, "PBEsol": {"equal_mean_free_paths": {"field along a": -1.22, "field along c": 5.35, "mean": 0.969}, "equal_relaxation_times": {"field along a": -0.313, "field along c": 5.31, "mean": 1.56}}, "LAK": {"equal_mean_free_paths": {"field along a": -2.75, "field along c": 5.69, "mean": 0.062}, "equal_relaxation_times": {"field along a": -0.934, "field along c": 5.29, "mean": 1.14}}, "HSE06": {"equal_mean_free_paths": {"field along a": -3.63, "field along c": 5.9, "mean": -0.45}, "equal_relaxation_times": {"field along a": -0.856, "field along c": 5.45, "mean": 1.25}}, "r²SCAN with spin–orbit coupling": {"equal_mean_free_paths": {"field along a": -2.05, "field along c": 5.5, "mean": 0.466}, "equal_relaxation_times": {"field along a": -0.652, "field along c": 5.24, "mean": 1.31}}}, "its_mean_for_equal_paths": {"sign": "The methods disagree on its sign.", "range_across_methods_1e-10_m3_C": 1.42, "as_percent_of_their_mean_size": 270.0, "equal_times_give_the_opposite_sign_in": ["HSE06"]}, "from_that_mean": {"r²SCAN": {"sign": "as of holes", "Hall_density_1e22_per_cm3": 9.03, "Hall_density_per_atom": 1.62, "Hall_mobility_for_each_nm_of_path_cm2_V_s": 0.46}, "PBEsol": {"sign": "as of holes", "Hall_density_1e22_per_cm3": 6.44, "Hall_density_per_atom": 1.15, "Hall_mobility_for_each_nm_of_path_cm2_V_s": 0.659}}, "by_band_in_r²SCAN_for_equal_paths": {"about": "The bands near the Fermi level, upwards in energy, but for those with next to no part. Two that a screw axis sticks together on a face of the zone count as one.", "bands": [{"percent_of_the_conductivity": 4.2, "part_of_the_mean_Hall_coefficient_1e-10_m3_C": 0.743}, {"percent_of_the_conductivity": 7.5, "part_of_the_mean_Hall_coefficient_1e-10_m3_C": 0.79}, {"percent_of_the_conductivity": 15.3, "part_of_the_mean_Hall_coefficient_1e-10_m3_C": 0.708}, {"percent_of_the_conductivity": 21.2, "part_of_the_mean_Hall_coefficient_1e-10_m3_C": 0.639}, {"percent_of_the_conductivity": 24.0, "part_of_the_mean_Hall_coefficient_1e-10_m3_C": 0.592}, {"percent_of_the_conductivity": 27.8, "part_of_the_mean_Hall_coefficient_1e-10_m3_C": -2.78}]}, "magnetoresistance": {"about": "The rise of the resistivity in a field, in % and to no finer than 0.001, for equal paths. It depends only on the field times the path. A mean is over fields and currents along x, y and z. These values have no lab check.", "transverse_mean": {"r²SCAN": {"100 T nm": 2.0, "1000 T nm": 45.0}, "PBEsol": {"100 T nm": 1.9, "1000 T nm": 45.0}, "LAK": {"100 T nm": 2.0, "1000 T nm": 45.0}, "HSE06": {"100 T nm": 2.3, "1000 T nm": 46.0}, "r²SCAN with spin–orbit coupling": {"100 T nm": 3.3, "1000 T nm": 68.0}}, "longitudinal_mean": {"r²SCAN": {"100 T nm": 0.61, "1000 T nm": 7.3}, "PBEsol": {"100 T nm": 0.58, "1000 T nm": 7.3}, "LAK": {"100 T nm": 0.56, "1000 T nm": 6.5}, "HSE06": {"100 T nm": 0.65, "1000 T nm": 7.0}, "r²SCAN with spin–orbit coupling": {"100 T nm": 0.51, "1000 T nm": 6.1}}, "in_r²SCAN_at_100_T_nm": {"field along x": {"current along x": 0.63, "current along y": 1.3, "current along z": 4.2}, "field along y": {"current along x": 1.3, "current along y": 0.67, "current along z": 4.2}, "field along z": {"current along x": 0.49, "current along y": 0.49, "current along z": 0.52}}}, "Fermi_surface": {"r²SCAN": {"rho_lambda_1e-16_ohm_m2": {"along a": 14.2, "along c": 16.9, "mean": 15.0}, "mean_speed_1e5_m_s": 5.02, "ballistic_conductance_1e15_S_m2": {"(0001)": 0.42, "(10-10)": 0.499, "(11-20)": 0.504, "(10-11)": 0.508}}, "PBEsol": {"rho_lambda_1e-16_ohm_m2": {"along a": 13.8, "along c": 16.9, "mean": 14.7}, "mean_speed_1e5_m_s": 4.71, "ballistic_conductance_1e15_S_m2": {"(0001)": 0.423, "(10-10)": 0.513, "(11-20)": 0.519, "(10-11)": 0.521}}, "LAK": {"rho_lambda_1e-16_ohm_m2": {"along a": 14.8, "along c": 17.1, "mean": 15.5}, "mean_speed_1e5_m_s": 5.17, "ballistic_conductance_1e15_S_m2": {"(0001)": 0.412, "(10-10)": 0.483, "(11-20)": 0.487, "(10-11)": 0.491}}, "HSE06": {"rho_lambda_1e-16_ohm_m2": {"along a": 15.7, "along c": 18.1, "mean": 16.5}, "mean_speed_1e5_m_s": 5.94, "ballistic_conductance_1e15_S_m2": {"(0001)": 0.39, "(10-10)": 0.454, "(11-20)": 0.457, "(10-11)": 0.461}}, "r²SCAN with spin–orbit coupling": {"rho_lambda_1e-16_ohm_m2": {"along a": 14.3, "along c": 17.6, "mean": 15.2}, "mean_speed_1e5_m_s": 4.94, "ballistic_conductance_1e15_S_m2": {"(0001)": 0.404, "(10-10)": 0.496, "(11-20)": 0.501, "(10-11)": 0.503}}}, "at_0_K": {"Hall_coefficient_1e-10_m3_C": {"r²SCAN": {"equal_mean_free_paths": {"field along a": -1.09, "field along c": 5.6, "mean": 1.14}, "equal_relaxation_times": {"field along a": -0.668, "field along c": 5.28, "mean": 1.31}}}, "largest_change_of_a_component_with_finer_meshes_and_sheets_in_r²SCAN": {"equal_mean_free_paths": {"1e-10_m3_C": 0.004, "percent_of_the_largest_component": 0.1}, "equal_relaxation_times": {"1e-10_m3_C": 0.015, "percent_of_the_largest_component": 0.3}}}, "copper_calculated_likewise": {"Hall_coefficient_at_295_K_1e-10_m3_C": {"with_the_phonons'_scattering": {"r²SCAN": -0.399, "PBEsol": -0.389, "RPBE": -0.477}, "equal_mean_free_paths": {"r²SCAN": -0.357, "PBEsol": -0.358, "LAK": -0.35, "HSE06": -0.375}, "equal_relaxation_times": {"r²SCAN": -0.452, "PBEsol": -0.453, "LAK": -0.444, "HSE06": -0.472}}, "transverse_magnetoresistance_at_100_T_nm_percent": {"r²SCAN": 0.027, "PBEsol": 0.027, "LAK": 0.027, "HSE06": 0.028}}, "structure_in_r²SCAN": {"conventional_cell": {"lengths_A": [5.3499, 5.3499, 17.3544], "angles_deg": [90.0, 90.0, 120.0]}, "primitive_vectors_A": [[5.3499, 0.0, 0.0], [-2.6749, 4.6331, 0.0], [0.0, 0.0, 17.3544]], "fractional_sites": [["Hf", 0.0, 0.0, 0.0948], ["Hf", 0.0, 0.0, 0.5948], ["Hf", 0.0, 0.0, 0.9052], ["Hf", 0.0, 0.0, 0.4052], ["Hf", 0.3333, 0.6667, 0.1564], ["Hf", 0.6667, 0.3333, 0.6564], ["Hf", 0.6667, 0.3333, 0.8436], ["Hf", 0.3333, 0.6667, 0.3436], ["Mo", 0.3333, 0.6667, 0.6235], ["Mo", 0.6667, 0.3333, 0.1235], ["Mo", 0.6667, 0.3333, 0.3765], ["Mo", 0.3333, 0.6667, 0.8765], ["Mo", 0.5, 0.0, 0.0], ["Mo", 0.0, 0.5, 0.0], ["Mo", 0.5, 0.5, 0.0], ["Mo", 0.5, 0.0, 0.5], ["Mo", 0.0, 0.5, 0.5], ["Mo", 0.5, 0.5, 0.5], ["Mo", 0.8365, 0.6731, 0.25], ["Mo", 0.3269, 0.1635, 0.25], ["Mo", 0.8365, 0.1635, 0.25], ["Mo", 0.1635, 0.3269, 0.75], ["Mo", 0.6731, 0.8365, 0.75], ["Mo", 0.1635, 0.8365, 0.75]]}, "notes_on_the_results": {"doubts": ["In HSE06 the program warned of a possible lower state, with a gap or unpaired spins, though true metals can get that warning too. None was searched for.", "In r²SCAN its bands' parts of the mean Hall coefficient for equal paths nearly cancel, so unequal scattering could change even its sign."]}, "run_times": ["r²SCAN relaxation of the crystal, with a search for lower electronic states, in our DFT code (24 atoms): 155 s on 32 vCPUs (AMD EPYC).", "r²SCAN Fermi sheets at 295 K, with their orbits in a magnetic field, in our DFT code, in which at least one calculation stopped for want of memory: 497 s on 16 vCPUs (Intel Xeon).", "r²SCAN Fermi sheets at 295 K, with their orbits in a magnetic field, in our DFT code (24 atoms): 410 s on 16 vCPUs (AMD EPYC 9755).", "r²SCAN Fermi sheets at 0 K, with their orbits in a magnetic field, in our DFT code, 2 runs (24 atoms): 115 to 118 s each on 16 vCPUs (AMD EPYC, AMD EPYC 9755).", "PBEsol Fermi sheets at 295 K, with their orbits in a magnetic field, in our DFT code, in which at least one calculation stopped for want of memory: 245 s on 16 vCPUs (AMD EPYC 9755).", "PBEsol Fermi sheets at 295 K, with their orbits in a magnetic field, in our DFT code (24 atoms): 68 s on 16 vCPUs (AMD EPYC).", "LAK Fermi sheets at 295 K, with their orbits in a magnetic field, in our DFT code, in which at least one calculation stopped for want of memory: 120 s on 16 vCPUs (AMD EPYC).", "LAK Fermi sheets at 295 K, with their orbits in a magnetic field, in our DFT code (24 atoms): 79 s on 16 vCPUs (AMD EPYC).", "HSE06 Fermi sheets at 295 K, with their orbits in a magnetic field, in our DFT code, in which at least one calculation stopped for want of memory: 465 s on 16 vCPUs (Intel Xeon).", "HSE06 Fermi sheets at 295 K, with their orbits in a magnetic field, in our DFT code (24 atoms): 113 s on 16 vCPUs (AMD EPYC 9R45).", "r²SCAN with spin–orbit coupling Fermi sheets at 295 K, with their orbits in a magnetic field, in our DFT code, in which at least one calculation stopped for want of memory: 1,504 s on 16 vCPUs (Intel Xeon).", "r²SCAN with spin–orbit coupling Fermi sheets at 295 K, with their orbits in a magnetic field, in our DFT code (24 atoms): 284 s on 16 vCPUs (AMD EPYC).", "r²SCAN Fermi sheets at 295 K, for the sum over their triangles, in our DFT code (24 atoms): 696 s on 16 vCPUs (Intel Xeon 6975P-C).", "PBEsol Fermi sheets at 295 K, for the sum over their triangles, in our DFT code (24 atoms): 85 s on 16 vCPUs (AMD EPYC).", "LAK Fermi sheets at 295 K, for the sum over their triangles, in our DFT code, 2 runs (24 atoms): 254 to 608 s each on 16 vCPUs (AMD EPYC, Intel Xeon).", "HSE06 Fermi sheets at 295 K, for the sum over their triangles, in our DFT code (24 atoms): 279 s on 16 vCPUs (Intel Xeon).", "r²SCAN with spin–orbit coupling Fermi sheets at 295 K, for the sum over their triangles, in our DFT code, in which at least one calculation stopped for want of memory: 338 s on 16 vCPUs (AMD EPYC).", "r²SCAN with spin–orbit coupling Fermi sheets at 295 K, for the sum over their triangles, in our DFT code, in which at least one calculation stopped for want of memory: 181 s on 32 vCPUs (AMD EPYC).", "r²SCAN with spin–orbit coupling Fermi sheets at 295 K, for the sum over their triangles, in our DFT code (24 atoms): 195 s on 32 vCPUs (AMD EPYC)."]}